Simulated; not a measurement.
{"formula": "Ca2RhZn6", "space_group": "P-3m1", "property": "Bader charges", "method": {"name": "r²SCAN, with Bader's analysis of the density", "program": "our DFT code", "known_error": "In our tests on over 100 crystals, our DFT code's and VASP's mean charges of an element differed by 0.01 e in the median, and by about 0.3 e at most, in perchlorates, where our DFT code's match a calculation with all the electrons."}, "notes": ["A Bader charge is not an oxidation state: in a salt it's usually smaller, and in an alloy it also counts how the atoms share the space.", "Our own script averages the atoms' charges, and gives any maximum of the density on a bond between two like atoms of a non-metal or metalloid to those atoms.", "Electrons between the atoms, as in an electride, count as an atom's unless the density has a maximum there."], "structure": {"cell": {"a": 5.609, "c": 5.896}, "sites": [["Ca", "2d", "1/3", "2/3", 0.1379], ["Rh", "1a", 0, 0, 0], ["Zn", "6i", 0.1733, 0.8267, 0.6685]], "relaxed_in": "r²SCAN", "starting_structure": "a calculated one from the Alexandria database"}, "values": {"mean_charges_e": {"Ca": 1.36, "Rh": -1.16, "Zn": -0.26}, "mean_basin_volumes_Å3": {"Ca": 13.6, "Rh": 24.3, "Zn": 18.2}}, "ground_state": {"method": "r²SCAN", "program": "our DFT code", "energy_above_hull_meV_per_atom": 36, "magnetic_order": "none"}, "run_times": {"this_property": ["Our DFT code, r²SCAN single point with Bader charges (9 atoms, 675 k-points): 20 s on 4 vCPUs (AMD EPYC)."]}}